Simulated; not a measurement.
{"formula": "La3Au8Ge3", "space_group": "C2/m", "property": "orbital make-up of the electronic states", "method": {"name": "r²SCAN, with Löwdin's projections of the states", "program": "our DFT code", "known_error": "In our tests on 61 crystals, our DFT code and VASP agreed within 0.05 eV on a centre and 1 point on a share nine times in ten, but another choice of orbitals often changes a share by 10 to 60% of itself, and typically moves a centre by 0.1 eV, or by 0.3 for an early metal's d and 0.7 for a metal's p."}, "notes": ["Our DFT code projects the states on free atoms' orbitals, made orthogonal by Löwdin's method, and our own script averages over energy, so counts and shares are approximate.", "A shell's centre is the mean energy of the middle 80% of its filled states, over all its element's atoms, and its marks are the means around their 10% and 90% points. Its count includes its share of the bonds, so a formally empty shell has one too.", "Energies are from the Fermi level, and states are counted down to −12 eV, or −17 for La 5d, Ge 4s and Ge 4p. A shell may have gaps between its marks, so its centre is a mean and needn't be a level. Weight in a distant band can pull a mark far out, and the centre too.", "Densities of states are of both spins, and are converged to about 5%, except beside narrow peaks and in dips. Those at the Fermi level are averaged over about 0.1 eV, so beside a steep edge they take in its tail.", "The rest of the states lies in shells that aren't named, such as most elements' outer s, or in no orbital, as between the atoms. Most metals' empty p shells aren't projected on, so their neighbours' counts and shares take in part of that weight.", "The d shell of La is wide enough to take in part of the neighbours' states, so its weight in the filled states and at the Fermi level can be too high.", "The f shell of La is empty in the free atom, so its count is mixed in from other states, and its weight in the filled states and at the Fermi level depends much on the projection.", "These states are calculated without spin–orbit coupling, which would split Au 5d."], "values": {"filled_shells": {"La 5d": {"electrons_per_atom": 2.2, "centre_eV": -3.05, "lower_mark_eV": -7.2, "upper_mark_eV": -0.4}, "La 4f": {"electrons_per_atom": 0.2, "centre_eV": -2.38, "lower_mark_eV": -5.7, "upper_mark_eV": -0.2}, "Au 5d": {"electrons_per_atom": 9.6, "centre_eV": -4.81, "lower_mark_eV": -6.1, "upper_mark_eV": -3.2}, "Ge 4s": {"electrons_per_atom": 1.6, "centre_eV": -8.65, "lower_mark_eV": -10.3, "upper_mark_eV": -2.3}, "Ge 4p": {"electrons_per_atom": 3.0, "centre_eV": -3.31, "lower_mark_eV": -6.4, "upper_mark_eV": -0.5}}, "states_at_the_fermi_level_per_eV_per_atom": 0.37, "mean_states_per_eV_per_atom_in_ranges_from_the_fermi_level": {"−1.5 to 0 eV": 0.46, "−0.3 to 0 eV": 0.36, "0 to 0.3 eV": 0.35, "0 to 1.5 eV": 0.45}, "shares_at_the_fermi_level_percent": {"La 5d": 33, "Ge 4p": 26, "Au 5d": 14, "La 4f": 5, "Ge 4s": 2, "the rest": 20}, "states_at_the_fermi_level_per_eV_per_atom_of_its_element": {"La 5d": 0.57, "La 4f": 0.095, "Au 5d": 0.089, "Ge 4s": 0.039, "Ge 4p": 0.45}}, "structure": {"cell": {"a": 16.33, "b": 4.617, "c": 9.327, "beta": 121.96}, "sites": [["La", "2a", 0, 0, 0], ["La", "4i", 0.304, 0, 0.2987], ["Au", "4i", 0.1285, 0, 0.8407], ["Au", "4i", 0.1419, 0, 0.4144], ["Au", "4i", 0.3429, 0, 0.9708], ["Au", "4i", 0.4931, 0, 0.692], ["Ge", "2c", 0, 0, 0.5], ["Ge", "4i", 0.33, 0, 0.6893]], "relaxed_in": "r²SCAN", "starting_structure": "a calculated one from the Alexandria database"}, "ground_state": {"method": "r²SCAN", "program": "our DFT code", "energy_above_hull_meV_per_atom": 38, "magnetic_order": "none"}, "notes_on_the_results": {"notes": ["Within 1.5 eV of the Fermi level the density of states, per eV and atom and averaged over about 0.1 eV, is highest (0.81) at the upper end of that range. Within 1.5 eV of the Fermi level it is lowest (0.33) at +0.25 eV."]}, "run_times": {"this_property": ["Our DFT code, r²SCAN single point with density of states (14 atoms, 9×9×9 k-mesh, 16×16×16 k-mesh for the density of states): 3.5 min on 16 vCPUs (AMD EPYC)."]}}